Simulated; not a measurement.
{"formula": "TlSbCl6", "space_group": "C2/c", "property": "electric field gradients and quadrupole couplings", "method": {"name": "r²SCAN+rVV10", "program": "dft", "known_error": "In our tests on 74 crystals, 83 quadrupole couplings of various elements lay typically 10% from the measured ones, and within 25% four times in five, though small ones can be far off."}, "notes": ["The gradients are for atoms at rest. Vzz is the tensor's principal value of largest size. A coupling is the size of eQVzz/h, for the isotope's tabulated quadrupole moment Q (Stone, IAEA, INDC(NDS)-0833, 2021). A site's number counts its element's sites in the structure's order.", "Spin–orbit coupling is left out, which can move the gradients at and beside Tl and Sb. In our tests it moved some heavy elements' by next to nothing, and Bi's in Bi₂Se₃ by over half.", "We haven't compared a gradient at Tl with measurement, so the known error doesn't cover it.", "The remaining notes are on the crystal's structure and ground state.", "Without spin–orbit coupling, the gap in r²SCAN+rVV10 of a halide of Tl or Pb is typically about 10% too narrow."], "caution": "The crystal's structure or ground state is in some doubt; see the notes after the results.", "values": {"sites": {"Tl": {"Vzz_1e21_V_per_m2": -1.1, "asymmetry": 0.0}, "Sb": {"Vzz_1e21_V_per_m2": 1.25, "asymmetry": 0.13, "isotope": "121Sb", "quadrupole_coupling_size_MHz": 16.4, "highest_NQR_line_MHz": 4.9}, "Cl1": {"Vzz_1e21_V_per_m2": 23.5, "asymmetry": 0.13, "Vzz_axis": "towards a neighbouring Sb", "isotope": "35Cl", "quadrupole_coupling_size_MHz": 46.5, "highest_NQR_line_MHz": 23.3}, "Cl2": {"Vzz_1e21_V_per_m2": 24.1, "asymmetry": 0.14, "Vzz_axis": "towards a neighbouring Sb", "isotope": "35Cl", "quadrupole_coupling_size_MHz": 47.5, "highest_NQR_line_MHz": 23.8}, "Cl3": {"Vzz_1e21_V_per_m2": 23.8, "asymmetry": 0.16, "Vzz_axis": "towards a neighbouring Sb", "isotope": "35Cl", "quadrupole_coupling_size_MHz": 47.1, "highest_NQR_line_MHz": 23.6}}}, "structure": {"cell": {"a": 11.847, "b": 6.16, "c": 11.852, "beta": 101.05}, "sites": [["Tl", "4e", 0, 0.4179, 0.25], ["Sb", "4c", 0.25, 0.25, 0], ["Cl", "8f", 0.0757, 0.1033, 0.8896], ["Cl", "8f", 0.1458, 0.433, 0.5345], ["Cl", "8f", 0.2092, 0.0868, 0.1705]], "relaxed_in": "r²SCAN+rVV10", "starting_structure": "a calculated one from the Alexandria database"}, "ground_state": {"method": "r²SCAN+rVV10", "program": "dft", "energy_above_hull_meV_per_atom": 0, "magnetic_order": "none"}, "notes_on_the_results": {"notes": ["By Löwdin's projections, Cl1's p orbital along the axis of Vzz holds 1.52 electrons, and the two across it 1.92 each on average; Cl2's p orbital along the axis of Vzz holds 1.51 electrons, and the two across it 1.92 each on average; Cl3's p orbital along the axis of Vzz holds 1.51 electrons, and the two across it 1.92 each on average. These counts move charge from anions to cations, so they compare only between sites with like neighbours, and to about 0.03 electron. In our tests such counts followed large changes of a gradient, but not always those of about 10%.", "The remaining notes are on the crystal's structure and ground state.", "The crystal's relaxation moved far from the starting structure."]}, "run_times": {"this_property": ["r²SCAN+rVV10 single point with electric field gradients (16 atoms, 98 k-points): 14 s on 16 vCPUs (Intel Xeon).", "r²SCAN+rVV10 single point (16 atoms, 98 k-points): 19 s on 16 vCPUs (Intel Xeon).", "Together these used 8.8 vCPU-minutes."]}}